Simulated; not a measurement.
{"formula": "AgAl3As2Te2", "space_group": "P-4m2", "property": "point defect", "of": {"defect": "Te on Al's site", "site": ["Al", "2f", 0.5, 0.5, 0.2775]}, "method": {"name": "HSE06 supercell at one k-point, with the atoms held where r²SCAN+rVV10 left them after a search in PBEsol, and corrected for its size", "program": "VASP 6.6.1, with our DFT code for the band gap and the permittivities, and pydefect 0.10.1 for the correction"}, "notes": ["Only the nearest neighbours are listed, so longer bonds may be left out.", "The remaining notes are on the crystal's structure and ground state.", "r²SCAN+rVV10 puts Cu's and Ag's filled d levels too high, so such a compound's gap is typically 0.6 to 1.1 eV too narrow, and can close."], "caution": "Some of these results are doubtful; see the notes after them.", "structure": {"cell": {"a": 4.123, "c": 12.369}, "sites": [["Ag", "1a", 0, 0, 0], ["Al", "1d", 0, 0, 0.5], ["Al", "2f", 0.5, 0.5, 0.2775], ["As", "2g", 0, 0.5, 0.3886], ["Te", "2g", 0, 0.5, 0.8522]], "relaxed_in": "r²SCAN+rVV10", "starting_structure": "a calculated one, made by putting other elements into a structure from the Materials Project or the Crystallography Open Database and relaxing it with the learned potential PET-OMat"}, "values": {"host_band_gap_eV": 1.53, "stable_charges": [1, 0, -1, -2], "transition_levels": [{"charges": "+1/0", "above_valence_band_eV": 0.33, "below_conduction_band_eV": 1.2}, {"charges": "0/-1", "above_valence_band_eV": 0.44, "below_conduction_band_eV": 1.1}, {"charges": "-1/-2", "above_valence_band_eV": 1.38, "below_conduction_band_eV": 0.16}]}, "ground_state": {"method": "r²SCAN+rVV10", "program": "our DFT code", "energy_above_hull_meV_per_atom": 32, "magnetic_order": "none"}, "notes_on_the_results": {"notes": ["Charges from +3 to −3 were calculated, in a supercell of 64 atoms whose images lie 11.7 Å apart. There, at one mean-value k-point, away from Γ, VASP relaxed 28 defect structures with PBEsol, and then, with r²SCAN+rVV10, the best at each charge that the defect held. A relaxation stops, often at its first step in the second functional, once it is predicted to gain under 4 meV more in the first or 8 meV in the second, and that gain is counted. One that runs out of steps may have up to 50 meV left. The size correction (after Kumagai and Oba) uses a static permittivity of 9.8. Of two sites it is on the one that is lowest at a charge of +3, by 0.11 eV in PBEsol. Its other charges were started only there, and on another site its levels may differ.", "VASP then ran HSE06 on six of the defect's structures and on the perfect cell, with the atoms held. Those are the states that were stable in r²SCAN or might become so, and the hybrid hasn't tested any other charge. The valence-band top is the perfect cell's highest level, moved by r²SCAN's step from its k-point to the true top, and the gap of 1.5 eV is HSE06's by our DFT code. These values leave out spin–orbit coupling, which narrows the ground state's gap by 0.03 eV.", "As the Fermi level rises through the gap, the defect's charge goes from +1 to 0, then −1, then −2. (+1/0) lies 0.33 eV above the valence-band top and 1.20 eV below the conduction-band bottom. (0/−1) lies 0.44 eV above the valence-band top and 1.10 eV below the conduction-band bottom. (−1/−2) lies 1.38 eV above the valence-band top and 0.16 eV below the conduction-band bottom.", "Counting from the valence-band top, the study from r²SCAN+rVV10's energies, in the same gap, has (+1/0) at 0.38 eV; (0/−1) at 0.44 eV; (−1/−2) at 1.29 eV.", "At a charge of +1, it has 2 As at 2.74 to 2.78 Å and 2 Te at 2.97 Å, where Al had 2 As at 2.48 Å and 2 Te at 2.61 Å. At a charge of 0, with one unpaired electron and 78% of the atoms' spin on two Te, it has 2 As at 2.71 to 2.78 Å and 2 Te at 2.96 to 3.25 Å, where Al had 2 As at 2.48 Å and 2 Te at 2.61 Å, and lies 0.7 Å off the site, and one Te atom has moved 0.9 Å away from the defect's site. At a charge of −1, it has 2 As at 2.73 to 2.80 Å, 2 Te at 2.94 to 3.40 Å and 1 Al at 3.02 Å, where Al had 2 As at 2.48 Å and 2 Te at 2.61 Å, and lies 1.0 Å off the site, and one Te atom has moved 1.0 Å away from the defect's site. At a charge of −2, with one unpaired electron and 71% of the atoms' spin on one Te and one As, it has 2 Al at 2.78 to 3.57 Å, 2 As at 2.79 to 3.14 Å, 1 Te at 2.91 Å and 1 Ag at 3.59 Å, where Al had 2 As at 2.48 Å and 2 Te at 2.61 Å (of which 1 Te is now 3.41 Å away), and lies 1.3 Å off the site, and one Te atom has moved 1.2 Å away from the defect's site.", "That near the conduction-band bottom, and at so high a charge, (−1/−2) may not lie in the gap at all, given the error of the correction for the cell's size.", "The charge 0 is stable by only 0.05 eV, which is within this method's error, so it may not be stable at all."], "on_the_method": {"known_error": "This sort of defect wasn't checked systematically, but donors' levels deeper than 0.1 eV were 0.3 eV from measured ones on average, and anion vacancies' 0.5 eV."}}, "run_times": {"this_property": ["Our DFT code, r²SCAN single point, 2 runs (8 atoms): 10 s (50 k-points) and 10 s (243 k-points) on 4 vCPUs.", "Our DFT code, r²SCAN single point with band energies, 2 runs (8 atoms, 50 k-points): 9 s (bands at 10 k-points) and 12 s (bands at 42 k-points) on 4 vCPUs (AMD EPYC).", "Our DFT code, HSE06 single point with band energies (8 atoms, 147 k-points, bands at 3 k-points): 1.8 min on 16 vCPUs (AMD EPYC).", "Our DFT code, r²SCAN single point with band energies (8 atoms, 147 k-points, bands at 4 k-points): 8 s on 4 vCPUs (AMD EPYC).", "Our DFT code, r²SCAN DFPT Γ-point phonons, permittivity and Born charges with their ground state (8 atoms, 128 k-points, 432-point k-mesh for the density and further k-points of its own for the field's response): 54 s on 16 vCPUs (AMD EPYC).", "pydefect, finite-size charge corrections, 36 runs: 2 to 3 s each on 4 vCPUs (AMD EPYC), summing to 87 s.", "Its runs, timed or not, include those on the perfect crystal, and the semilocal search for the defect's structures."]}}